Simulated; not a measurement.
{"material": "P4/mmm FeNi(100) on I4/mmm Pt₂Si(112)", "family": "joints between two conductors", "design": {"substrate": "Pt2Si", "film": "FeNi", "fit": 1}, "method": "One abrupt interface between two stoichiometric slabs in vacuum, at 0 K, with the film strained to the substrate. Indices are on the axes of each space group's standard setting. Each crystal was relaxed beforehand in r²SCAN+rVV10 in VASP. The learned potential PET-MAD ranked its faces and endings, and with D3 chose the arrangement, and but for magnetic metals and some other magnets set the film's thinning and inner displacements and each slab's far face, which DFT holds as they are. r²SCAN+rVV10 in our DFT code (PAW, 480 eV, dipole correction) relaxed up to 6 Å on each side of the interface, and the same atoms of each slab alone, for up to three pairs of endings. The values are those of the pair with the highest work of separation less the cost of its two cuts, which is the potential's less what the bare slabs gain in DFT.", "check_against_measurements": {"summary": "The works were compared with published values for 30 pairs. The 6 pairs of solid elements, whose values rest on estimated surface energies, were 0.27 J/m² off (root mean square), but the 24 of a metal on a carbide, nitride or boride, mostly measured as liquid drops and then raised by 28% (the median by which the solid metals' calculated surface energies exceed their liquids' measured surface tensions), were 1.3 J/m² too high on average, and their differences hardly beat predicting none (1.15 against 1.26 J/m²). The work functions of 41 faces, nearly all of elements, were 0.31 eV off, and 0.11 eV too low on average. Works between other compounds, and the distance, are unchecked. About a fifth of the library was added after this comparison: most of its magnets, ordered alloys and semimetals, every crystal of over 24 atoms, and those with Pr, Nd or a noble gas.", "properties": {"work of separation": {"bar": "missed, with an error in a change of 1.18 J/m², against a bar of 0.45 and 1.44 for predicting no change", "least_change_taken_as_resolved": "1.45 J/m²"}, "contact potential": {"bar": "missed, with an error in a change of 0.41 eV, against a bar of 0.30 and 0.82 for predicting no change", "least_change_taken_as_resolved": "0.45 eV"}}}, "warnings": ["r²SCAN often makes a magnetic metal's moments too large, as it may FeNi's.", "Nothing tests how far the two crystals would react in time, or whether this interface could be grown. Other faces, endings or oxygen contents can give very different values."], "caution": "Some of these results are doubtful; see the notes after them.", "substrate": {"formula": "Pt2Si", "space_group": "I4/mmm", "lattice_lengths_A": [3.938, 3.938, 5.954], "face": "(112)", "cells_in_the_ending": 1, "outer_planes_before_relaxing": "Pt₂Si, Pt₂Si at 2.0 Å", "on_the_relaxed_bare_face": "each element's outermost atom lies at a depth of 0.0 Å for Si and 0.2 Å for Pt", "bare_work_function_eV": 5.35}, "film": {"formula": "FeNi", "space_group": "P4/mmm", "lattice_lengths_A": [2.498, 2.498, 3.536], "face": "(100)", "cells_in_the_ending": 1, "outer_planes_before_relaxing": "Ni, Fe at 1.2 Å, Ni at 2.5 Å", "on_the_relaxed_bare_face": "each element's outermost atom lies at a depth of 0.0 Å for Ni and 1.1 Å for Fe", "note": "The lattice lengths are the unstrained crystal's, and the bare levels the strained film's.", "bare_work_function_eV": 4.49}, "fit": "8 cells of FeNi(100) on 3 of Pt₂Si(112), with [001] along [1-31], in 68.1 Å² and 134 atoms; the film is strained by −0.1% and −3.5% in the plane and +2.0% along its normal", "values": {"work_of_separation_J_per_m2": 3.53, "shortest_distance_across_A": 2.22, "contact_potential_eV": -0.85}, "standard_errors": {}, "definitions": {"work_of_separation_J_per_m2": "The energy to part the interface into two relaxed slabs, with the film still strained.", "shortest_distance_across_A": "The shortest distance between an atom of the substrate and one of the film.", "contact_potential_eV": "The film's work function less the substrate's, on the bare faces that join."}, "search": ["the learned potential PET-MAD, with D3's dispersion, relaxed 32 placings of 2 pairs of endings, and has a work of separation of 3.80 J/m² for this one", "Pt₂Si ends, before relaxing and in one cell of its face, in Pt₂Si, Pt₂Si at 2.0 Å", "FeNi ends, before relaxing and in one cell of its face, in Ni, Fe at 1.2 Å, Ni at 2.5 Å", "FeNi's (100) is (110) on the fcc-like axes that are often used for it", "the potential has no spin, and was given Cr in place of Fe", "in the search, magnetic FeNi kept its bulk's structure throughout"], "other_endings": ["in the same DFT with FeNi ending in Fe, Ni at 1.2 Å, Fe at 2.5 Å, which ranks 0.21 J/m² behind: contact potential −1.38 eV and work of separation 3.31 J/m², with a bare work function of 3.96 eV for FeNi and Fe–Si nearest across (its joined cell's furthest atom, of Pt, moved 1.24 Å; less sure, for a rearranged joined cell)"], "bonding": "shortest distance across 2.22 Å (Ni–Si, the film's atom first); contacts within 1.17 times their covalent radii and 0.7 Å of both atoms' shortest: Ni–Si 8.8 per nm² at 2.22–2.66 Å, Ni–Pt 22.0 per nm² at 2.42–2.96 Å, Fe–Pt 2.9 per nm² at 2.67–3.07 Å", "magnetism": ["bulk FeNi is ferromagnetic, with 2.9 µB on Fe and 0.7 µB on Ni and 3.5 µB for each formula unit, which came lowest from 10 collinear starts in VASP's r²SCAN before it was relaxed, by 135 meV for each magnetic atom; longer and non-collinear orders weren't tried, and the real crystal's may differ", "in our DFT code's spheres, which differ from VASP's, its magnetic atoms nearest the interface have 0.6 to 0.8 µB on Ni, against 0.9 µB on Ni at the bare face; inside the slab they have 2.9 µB on Fe and 0.8 µB on Ni", "with spins started as in the bulk, the joined cell has 145.0 µB, and its parts 146.8"], "moments_of_the_structures_atoms_bohr_magnetons": [0.0, 0.0, 0.0, 0.0, 0.0, -0.0, 0.0, 0.0, -0.0, 0.0, 0.0, 0.0, 0.01, 0.01, -0.0, 0.06, 0.04, -0.01, 0.0, 0.0, 0.0, -0.0, 0.0, 0.0, 0.0, -0.0, 0.0, 0.0, 0.0, 0.0, -0.0, -0.0, -0.01, 0.06, 0.1, -0.01, 0.0, 0.0, 0.0, 0.0, 0.0, 0.0, 0.0, 0.0, -0.0, -0.0, -0.0, 0.0, -0.0, -0.01, -0.0, 0.03, 0.03, -0.01, 3.17, 0.78, 2.89, 0.77, 2.91, 0.78, 2.94, 0.81, 2.97, 0.56, 3.17, 0.78, 2.89, 0.77, 2.91, 0.78, 2.95, 0.8, 3.02, 0.71, 3.17, 0.78, 2.9, 0.78, 2.91, 0.78, 2.94, 0.81, 3.0, 0.81, 3.17, 0.78, 2.89, 0.77, 2.91, 0.78, 2.94, 0.77, 3.04, 0.66, 3.17, 0.78, 2.9, 0.77, 2.9, 0.78, 2.93, 0.78, 2.98, 0.77, 3.17, 0.78, 2.89, 0.77, 2.91, 0.78, 2.93, 0.78, 3.01, 0.68, 3.17, 0.78, 2.9, 0.77, 2.9, 0.78, 2.93, 0.77, 3.01, 0.58, 3.17, 0.78, 2.89, 0.77, 2.9, 0.78, 2.93, 0.81, 2.98, 0.82], "structure": {"cell_A": [[4.076, 5.569, 0.0], [-8.153, 5.569, 0.0], [0.0, 0.0, 38.4]], "symbols": "Pt Pt Si Pt Pt Si Pt Pt Si Pt Pt Si Pt Pt Si Pt Pt Si Pt Pt Si Pt Pt Si Pt Pt Si Pt Pt Si Pt Pt Si Pt Pt Si Pt Pt Si Pt Pt Si Pt Pt Si Pt Pt Si Pt Pt Si Pt Pt Si Fe Ni Fe Ni Fe Ni Fe Ni Fe Ni Fe Ni Fe Ni Fe Ni Fe Ni Fe Ni Fe Ni Fe Ni Fe Ni Fe Ni Fe Ni Fe Ni Fe Ni Fe Ni Fe Ni Fe Ni Fe Ni Fe Ni Fe Ni Fe Ni Fe Ni Fe Ni Fe Ni Fe Ni Fe Ni Fe Ni Fe Ni Fe Ni Fe Ni Fe Ni Fe Ni Fe Ni Fe Ni Fe Ni Fe Ni Fe Ni", "substrate_atoms": 54, "positions_from_the_learned_potential_A": [[-3.7, 7.0, 7.56], [-3.7, 9.71, 7.56], [-1.66, 8.36, 7.45], [-5.75, 4.19, 9.52], [-1.67, 6.96, 9.52], [-3.71, 5.57, 9.45], [-3.74, 6.96, 11.51], [-3.74, 9.75, 11.51], [-1.71, 8.35, 11.5], [-5.8, 4.19, 13.5], [-1.7, 6.96, 13.5], [-3.75, 5.58, 13.5], [-3.75, 6.97, 15.44], [-3.75, 9.74, 15.5], [-1.73, 8.46, 15.56], [-6.04, 4.31, 17.65], [-1.78, 7.01, 17.39], [-3.7, 5.42, 17.51], [0.38, 1.43, 7.56], [0.38, 4.14, 7.56], [-5.74, 8.36, 7.45], [2.4, 4.19, 9.52], [-5.75, 6.96, 9.52], [-7.79, 5.57, 9.45], [0.33, 1.39, 11.51], [0.33, 4.18, 11.51], [-5.78, 8.35, 11.5], [2.38, 4.16, 13.52], [-5.82, 6.97, 13.55], [-7.84, 5.58, 13.56], [0.33, 1.35, 15.65], [0.37, 4.14, 15.45], [-5.79, 8.22, 15.71], [2.39, 4.4, 17.33], [-4.79, 7.48, 17.99], [-7.94, 5.82, 17.88], [0.38, 7.0, 7.56], [-3.7, 4.14, 7.56], [-1.66, 2.79, 7.45], [-1.67, 4.19, 9.52], [-1.67, 1.39, 9.52], [0.36, 5.57, 9.45], [0.33, 6.96, 11.51], [-3.74, 4.18, 11.51], [-1.71, 2.79, 11.5], [-1.7, 4.17, 13.5], [-1.71, 1.38, 13.5], [0.34, 5.56, 13.51], [0.32, 6.97, 15.48], [-3.77, 4.17, 15.49], [-1.68, 2.75, 15.52], [-1.58, 4.26, 17.36], [-1.86, 1.59, 17.63], [0.3, 5.67, 17.56], [-0.54, 0.48, 30.95], [-6.66, 6.74, 29.68], [-0.54, 0.48, 28.41], [-6.66, 6.74, 27.13], [-0.54, 0.48, 25.86], [-6.66, 6.74, 24.58], [-0.54, 0.48, 23.31], [-6.66, 6.74, 22.04], [-0.54, 0.48, 20.76], [-6.66, 6.74, 19.49], [1.5, 3.26, 30.95], [-4.62, 9.53, 29.68], [1.5, 3.26, 28.41], [-4.62, 9.53, 27.13], [1.5, 3.26, 25.86], [-4.62, 9.53, 24.58], [1.5, 3.26, 23.31], [-4.62, 9.53, 22.04], [1.5, 3.26, 20.76], [-4.62, 9.53, 19.49], [-2.58, 1.87, 30.95], [-0.54, 2.57, 29.68], [-2.58, 1.87, 28.41], [-0.54, 2.57, 27.13], [-2.58, 1.87, 25.86], [-0.54, 2.57, 24.58], [-2.58, 1.87, 23.31], [-0.54, 2.57, 22.04], [-2.58, 1.87, 20.76], [-0.54, 2.57, 19.49], [-0.54, 4.65, 30.95], [1.5, 5.35, 29.68], [-0.54, 4.65, 28.41], [1.5, 5.35, 27.13], [-0.54, 4.65, 25.86], [1.5, 5.35, 24.58], [-0.54, 4.65, 23.31], [1.5, 5.35, 22.04], [-0.54, 4.65, 20.76], [1.5, 5.35, 19.49], [-4.62, 3.26, 30.95], [-2.58, 3.96, 29.68], [-4.62, 3.26, 28.41], [-2.58, 3.96, 27.13], [-4.62, 3.26, 25.86], [-2.58, 3.96, 24.58], [-4.62, 3.26, 23.31], [-2.58, 3.96, 22.04], [-4.62, 3.26, 20.76], [-2.58, 3.96, 19.49], [-2.58, 6.05, 30.95], [-0.54, 6.74, 29.68], [-2.58, 6.05, 28.41], [-0.54, 6.74, 27.13], [-2.58, 6.05, 25.86], [-0.54, 6.74, 24.58], [-2.58, 6.05, 23.31], [-0.54, 6.74, 22.04], [-2.58, 6.05, 20.76], [-0.54, 6.74, 19.49], [-6.66, 4.65, 30.95], [-4.62, 5.35, 29.68], [-6.66, 4.65, 28.41], [-4.62, 5.35, 27.13], [-6.66, 4.65, 25.86], [-4.62, 5.35, 24.58], [-6.66, 4.65, 23.31], [-4.62, 5.35, 22.04], [-6.66, 4.65, 20.76], [-4.62, 5.35, 19.49], [-4.62, 7.44, 30.95], [-2.58, 8.13, 29.68], [-4.62, 7.44, 28.41], [-2.58, 8.13, 27.13], [-4.62, 7.44, 25.86], [-2.58, 8.13, 24.58], [-4.62, 7.44, 23.31], [-2.58, 8.13, 22.04], [-4.62, 7.44, 20.76], [-2.58, 8.13, 19.49]], "relaxed_positions_A": [[-3.7, 7.0, 7.56], [-3.7, 9.71, 7.56], [-1.66, 8.36, 7.45], [-5.75, 4.19, 9.52], [-1.67, 6.96, 9.52], [-3.71, 5.57, 9.45], [-3.74, 6.96, 11.51], [-3.74, 9.75, 11.51], [-1.71, 8.35, 11.5], [-5.79, 4.19, 13.52], [-1.7, 6.98, 13.52], [-3.75, 5.58, 13.51], [-3.74, 6.97, 15.46], [-3.78, 9.75, 15.52], [-1.74, 8.49, 15.61], [-6.07, 4.32, 17.72], [-1.8, 6.98, 17.41], [-3.7, 5.36, 17.58], [0.38, 1.43, 7.56], [0.38, 4.14, 7.56], [-5.74, 8.36, 7.45], [2.4, 4.19, 9.52], [-5.75, 6.96, 9.52], [-7.79, 5.57, 9.45], [0.33, 1.39, 11.51], [0.33, 4.18, 11.51], [-5.78, 8.35, 11.5], [2.39, 4.16, 13.53], [-5.82, 6.97, 13.54], [-7.83, 5.58, 13.56], [0.32, 1.37, 15.61], [0.37, 4.15, 15.46], [-5.79, 8.19, 15.75], [2.35, 4.36, 17.37], [-4.76, 7.46, 18.03], [-7.97, 5.82, 17.77], [0.38, 7.0, 7.56], [-3.7, 4.14, 7.56], [-1.66, 2.79, 7.45], [-1.67, 4.19, 9.52], [-1.67, 1.39, 9.52], [0.36, 5.57, 9.45], [0.33, 6.96, 11.51], [-3.74, 4.18, 11.51], [-1.71, 2.79, 11.5], [-1.71, 4.18, 13.51], [-1.72, 1.38, 13.51], [0.33, 5.56, 13.51], [0.3, 6.97, 15.49], [-3.78, 4.18, 15.51], [-1.7, 2.77, 15.52], [-1.58, 4.24, 17.41], [-1.87, 1.55, 17.63], [0.29, 5.66, 17.57], [-0.52, 0.47, 30.93], [-6.63, 6.73, 29.66], [-0.52, 0.47, 28.38], [-6.63, 6.73, 27.11], [-0.52, 0.47, 25.84], [-6.63, 6.74, 24.56], [-0.52, 0.47, 23.28], [-6.62, 6.74, 22.0], [-0.5, 0.5, 20.68], [-6.66, 6.65, 19.45], [1.52, 3.25, 30.93], [-4.59, 9.52, 29.66], [1.52, 3.25, 28.38], [-4.59, 9.52, 27.11], [1.52, 3.25, 25.84], [-4.59, 9.52, 24.56], [1.53, 3.25, 23.28], [-4.59, 9.52, 22.01], [1.53, 3.22, 20.63], [-4.53, 9.59, 19.48], [-2.56, 1.86, 30.93], [-0.52, 2.56, 29.66], [-2.56, 1.86, 28.38], [-0.52, 2.56, 27.11], [-2.56, 1.86, 25.84], [-0.51, 2.56, 24.55], [-2.55, 1.86, 23.29], [-0.5, 2.57, 21.99], [-2.53, 1.86, 20.7], [-0.51, 2.59, 19.44], [-0.52, 4.64, 30.93], [1.52, 5.34, 29.66], [-0.52, 4.64, 28.38], [1.52, 5.34, 27.11], [-0.52, 4.64, 25.84], [1.52, 5.34, 24.56], [-0.52, 4.64, 23.29], [1.52, 5.33, 22.0], [-0.53, 4.63, 20.64], [1.52, 5.32, 19.54], [-4.59, 3.25, 30.93], [-2.56, 3.95, 29.66], [-4.59, 3.25, 28.38], [-2.56, 3.95, 27.11], [-4.59, 3.25, 25.84], [-2.55, 3.95, 24.56], [-4.59, 3.24, 23.32], [-2.56, 3.95, 22.02], [-4.62, 3.23, 20.76], [-2.66, 3.89, 19.54], [-2.56, 6.04, 30.93], [-0.52, 6.73, 29.66], [-2.56, 6.04, 28.38], [-0.52, 6.73, 27.11], [-2.56, 6.04, 25.84], [-0.52, 6.73, 24.56], [-2.55, 6.04, 23.3], [-0.51, 6.71, 22.02], [-2.55, 6.03, 20.68], [-0.47, 6.77, 19.51], [-6.63, 4.64, 30.93], [-4.59, 5.34, 29.66], [-6.63, 4.64, 28.38], [-4.59, 5.34, 27.11], [-6.63, 4.64, 25.84], [-4.59, 5.34, 24.57], [-6.63, 4.65, 23.31], [-4.59, 5.35, 22.04], [-6.64, 4.63, 20.72], [-4.63, 5.33, 19.6], [-4.59, 7.43, 30.93], [-2.56, 8.13, 29.66], [-4.59, 7.43, 28.38], [-2.56, 8.13, 27.11], [-4.59, 7.43, 25.84], [-2.56, 8.12, 24.57], [-4.59, 7.43, 23.3], [-2.56, 8.11, 22.03], [-4.57, 7.45, 20.69], [-2.53, 8.12, 19.53]], "largest_force_eV_per_A": 0.069}, "notes_on_the_results": {"warnings": ["The joined cell has rearranged, moving an atom of Pt in Pt₂Si by 1.5 Å, and another search could end elsewhere."]}, "run_times": ["structure search with the learned potential PET-MAD and D3 (134 atoms): 220 s on 16 vCPUs (AMD EPYC).", "r²SCAN+rVV10 relaxation of a slab in our DFT code, 5 runs (54 to 134 atoms): 72 to 2,136 s each on 16 vCPUs (AMD EPYC, Intel Xeon).", "r²SCAN+rVV10 single point of a slab in our DFT code, 4 runs (80 to 134 atoms): 143 to 846 s each on 60 vCPUs (AMD EPYC, Intel Xeon).", "r²SCAN+rVV10 single point of a slab in our DFT code (54 atoms): 78 s on 16 vCPUs (AMD EPYC)."]}